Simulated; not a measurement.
{"material": "amorphous SiO₂/largely crystalline HfO₂ with an oxide layer of Ti", "family": "dipole layers between amorphous silica and largely crystalline hafnia", "design": {"dopant": "Ti", "codopant": null, "share": 50}, "added_cations_1e14_per_cm2": {"Ti": 7.26}, "method": "Learned potentials made this structure. NEP89 quenched the two films, and PET-MAD relaxed them, and then, with every mass set to 25 u, melted the middle of the stack at 5000 K, held it at 3200 K for 4.5 ps, cooled it to 1400 K in 9 ps and then to 100 K, and relaxed it. r²SCAN at 500 eV (PAW, Γ point, dipole correction) then relaxed it for up to 12 steps, towards 0.12 eV/Å. Atoms tagged 0 stayed where the potentials put them, and those tagged 2 moved as one body. The undoped stacks' and crystalline oxides' values were calculated beforehand in the DFT code, with the same PAW files. A threshold shift is the vacuum step of a blank, which is the same stack with a layer of HfO₂, less this stack's.", "check_against_measurements": "This method missed its check: for six elements, differences between mean shifts were 0.32 V off, where 0.25 was allowed and predicting no change gives 0.44. That supports a large change's direction, and not its size. The other quantities are unchecked. Measured with Ti alone, in other stacks: about +0.25 V for 1 nm of its oxide (Maeng et al., Applied Physics Letters 96, 082905, 2010).", "limits": "There is no silicon channel, gate metal or fixed charge, and the layer was put at the interface by hand. The potentials have no explicit long-range electrostatics. PET-MAD's energies favour large dipoles more than r²SCAN's do, so it probably exaggerates differences between layers. The slab's free faces can set its gap. The melt's height is fixed by an assumed volume for each oxide, which the added thickness mostly repeats.", "note": "This is one small glass. Its step scatters from glass to glass by 0.6 to 1.2 V, depending on the layer, so only the mean of many is a prediction. A state's shares are as the DFT code divides it among the atoms, and another division would give other shares.", "zero_of_the_shifts": "The blank only adds HfO₂ to HfO₂, which should shift nothing, yet its vacuum step lies 0.26 ± 0.05 V from that of the stack with no layer, for an unknown cause. So the zero of these shifts is unsure by about that much, and those from the blank were mostly more negative than the measured ones. This layer's mean shift is negative from the blank and positive from the stack with no layer, so the calculation doesn't show which way it moves a threshold.", "threshold_shift_of_all_cells_V": {"mean": -0.029, "standard_error": 0.062, "cells": 127, "mean_from_the_stack_with_no_layer": 0.234}, "r2SCAN": {"vacuum_step_hafnia_less_silica_eV": -3.226, "slab_gap_eV": 2.095, "highest_filled_state_shares": {"O": 0.94, "Si": 0.06, "Hf": 0.0, "Ti": 0.0}, "lowest_empty_state_shares": {"O": 0.19, "Si": 0.01, "Hf": 0.01, "Ti": 0.79}, "threshold_shift_V": 2.478, "largest_force_left_eV_per_angstrom": 0.113, "dopants": {"Ti": {"effective_coordination_number": 4.16, "oxygen_bond_angstrom": 1.865, "share_of_its_oxygens_on_Si": 0.32, "share_of_its_oxygens_on_Hf": 0.57}}, "Si_O_Si_bridges": 42, "oxygens_on_one_Si": 13, "O_O_bonds": 0}, "structure_from_the_learned_potentials": {"cell_angstrom": [10.5, 10.5, 29.0], "elements": "O Si Si O Si Si O O O O O O O O Si Si O Si O O Si O Si O O O O O O O O O Si Si Si Si O Si O O O O O O O O O Si Si Si O O Si O Si Si Si O O Si O Si O O O O O O O O Si O O O O Hf O Hf Hf O O Hf O O Hf O O O O O O O O O Hf O O O O Hf Hf O Hf Hf Hf O O Hf O Hf O O Hf Hf Hf O Hf O Hf Hf O Hf O O O O O O O O O O O O Hf O O Hf O O Hf Hf O O O Ti O O O O Ti Ti Ti Ti Ti O Ti O O O O O O O Ti O O O", "tags": "001111010100100111101010100001111000001110011111100001000101111000001001212112212111211222221112121212211222212222211212111111122121111222211212111111111111111111111111", "positions_angstrom": [[3.792, 8.636, 7.768], [7.759, 6.128, 6.035], [9.333, 1.111, 9.482], [5.579, 1.065, 17.6], [0.002, 8.727, 9.016], [2.111, 9.384, 11.145], [2.529, 9.743, 5.839], [4.088, 4.946, 9.947], [0.84, 8.974, 7.642], [9.634, 7.369, 9.061], [9.82, 1.981, 8.171], [0.315, 0.647, 6.151], [1.704, 4.979, 10.986], [5.934, 2.507, 5.745], [5.158, 8.145, 8.51], [5.748, 0.697, 12.282], [7.78, 6.481, 13.873], [3.184, 1.216, 9.183], [5.522, 1.226, 10.798], [5.305, 6.587, 8.127], [9.797, 2.343, 12.144], [7.894, 6.068, 7.646], [6.936, 6.647, 12.46], [7.062, 10.428, 5.699], [6.615, 3.324, 9.804], [6.581, 5.103, 5.587], [7.075, 1.338, 7.897], [5.059, 8.904, 5.462], [7.426, 7.683, 5.626], [5.217, 8.344, 10.098], [3.14, 8.233, 11.65], [7.837, 1.166, 10.057], [7.681, 4.101, 10.738], [0.003, 4.905, 6.174], [1.467, 10.311, 6.924], [2.9, 5.617, 5.968], [6.392, 8.9, 7.767], [5.436, 4.038, 6.052], [7.303, 0.428, 12.77], [5.172, 9.666, 12.415], [10.265, 1.658, 10.745], [0.161, 3.307, 6.021], [8.515, 2.015, 5.848], [8.34, 7.135, 16.486], [2.404, 1.216, 17.564], [1.036, 8.622, 10.246], [2.75, 2.649, 9.878], [9.705, 3.88, 16.13], [6.338, 1.688, 9.373], [7.073, 1.446, 6.278], [10.377, 5.223, 7.773], [4.625, 1.343, 8.476], [3.629, 8.592, 6.132], [8.803, 4.891, 9.85], [6.535, 8.962, 6.128], [9.963, 1.967, 6.551], [4.356, 5.309, 8.392], [8.426, 3.176, 11.87], [9.2, 5.596, 5.453], [2.988, 4.004, 10.688], [2.886, 0.078, 10.369], [4.742, 8.307, 11.651], [9.606, 10.04, 9.21], [1.372, 5.433, 5.5], [4.016, 4.548, 5.381], [2.956, 5.472, 7.594], [5.168, 4.098, 7.668], [2.117, 0.875, 7.998], [1.34, 9.86, 12.516], [3.246, 7.139, 5.56], [9.157, 5.873, 8.626], [9.44, 8.847, 14.043], [4.256, 7.459, 23.619], [5.341, 7.04, 12.49], [0.759, 10.273, 23.574], [5.797, 0.019, 19.464], [0.743, 3.794, 19.929], [0.758, 3.653, 22.084], [4.259, 8.905, 22.097], [6.618, 9.034, 14.781], [6.01, 5.068, 21.602], [2.4, 5.105, 19.504], [2.436, 9.183, 17.83], [2.832, 6.785, 18.548], [4.257, 3.652, 22.086], [9.47, 1.546, 18.027], [5.024, 1.632, 13.398], [6.01, 10.318, 21.612], [0.757, 5.018, 23.559], [7.756, 10.272, 23.573], [7.76, 5.019, 23.559], [2.508, 5.067, 21.603], [7.808, 3.85, 19.935], [4.134, 1.318, 19.558], [2.515, 10.495, 19.488], [7.755, 2.215, 23.615], [0.965, 9.762, 15.6], [7.755, 7.459, 23.617], [7.528, 0.651, 16.127], [6.007, 6.314, 23.189], [0.815, 2.536, 18.068], [4.256, 2.213, 23.617], [0.758, 8.906, 22.099], [9.443, 0.049, 19.457], [3.515, 2.645, 14.183], [2.508, 2.538, 21.802], [9.508, 7.792, 21.807], [7.758, 8.906, 22.098], [9.506, 10.318, 21.617], [6.136, 5.015, 19.426], [6.007, 7.792, 21.806], [2.507, 10.319, 21.615], [9.507, 6.313, 23.189], [9.506, 1.071, 23.198], [2.507, 6.314, 23.189], [7.589, 8.075, 11.962], [9.502, 5.003, 19.539], [0.758, 2.215, 23.614], [0.851, 7.894, 18.23], [6.007, 1.067, 23.196], [5.686, 6.677, 18.294], [4.153, 7.896, 17.496], [2.428, 4.446, 14.61], [8.182, 3.393, 16.21], [10.013, 4.344, 17.722], [0.333, 3.454, 12.769], [7.556, 1.035, 19.406], [9.507, 2.54, 21.803], [4.262, 10.271, 23.571], [5.905, 3.522, 18.067], [4.259, 5.018, 23.559], [4.246, 9.168, 19.861], [0.797, 1.093, 19.599], [0.866, 9.112, 19.966], [7.634, 7.87, 18.251], [9.508, 5.067, 21.601], [6.006, 2.539, 21.803], [7.756, 3.654, 22.084], [2.508, 7.793, 21.807], [4.268, 4.376, 19.965], [7.506, 2.066, 17.53], [2.508, 1.069, 23.197], [0.524, 6.351, 19.46], [0.758, 7.459, 23.618], [4.218, 2.672, 16.055], [9.182, 6.842, 14.989], [6.991, 5.314, 11.586], [3.537, 6.949, 15.881], [9.86, 1.173, 13.324], [0.745, 6.971, 16.403], [0.309, 10.236, 13.896], [6.044, 10.17, 16.064], [4.26, 2.574, 17.836], [1.545, 4.768, 12.794], [1.997, 6.179, 15.255], [9.505, 8.912, 18.167], [2.492, 0.068, 16.064], [6.067, 9.109, 17.676], [0.384, 2.776, 16.081], [3.238, 3.678, 12.318], [2.338, 1.125, 14.545], [7.612, 9.087, 19.931], [9.877, 5.13, 15.113], [2.609, 3.71, 18.068], [7.715, 9.28, 13.333], [4.142, 9.717, 16.018], [7.966, 6.292, 19.371], [1.311, 6.482, 13.61]]}, "structure_after_r2SCAN": {"cell_angstrom": [10.5, 10.5, 29.0], "elements": "O Si Si O Si Si O O O O O O O O Si Si O Si O O Si O Si O O O O O O O O O Si Si Si Si O Si O O O O O O O O O Si Si Si O O Si O Si Si Si O O Si O Si O O O O O O O O Si O O O O Hf O Hf Hf O O Hf O O Hf O O O O O O O O O Hf O O O O Hf Hf O Hf Hf Hf O O Hf O Hf O O Hf Hf Hf O Hf O Hf Hf O Hf O O O O O O O O O O O O Hf O O Hf O O Hf Hf O O O Ti O O O O Ti Ti Ti Ti Ti O Ti O O O O O O O Ti O O O", "tags": "001111010100100111101010100001111000001110011111100001000101111000001001212112212111211222221112121212211222212222211212111111122121111222211212111111111111111111111111", "positions_angstrom": [[3.792, 8.636, 7.768], [7.759, 6.128, 6.035], [9.24, 1.1, 9.442], [5.28, 1.527, 17.145], [-0.01, 8.732, 9.002], [2.023, 9.524, 11.137], [2.529, 9.743, 5.839], [4.12, 5.002, 9.947], [0.84, 8.974, 7.642], [9.645, 7.362, 9.08], [9.82, 1.981, 8.171], [0.315, 0.647, 6.151], [1.636, 5.042, 10.709], [5.934, 2.507, 5.745], [5.158, 8.145, 8.51], [5.746, 0.778, 12.283], [7.569, 6.68, 13.719], [3.166, 1.254, 9.153], [5.439, 1.419, 10.874], [5.305, 6.587, 8.127], [9.66, 2.468, 12.036], [7.894, 6.068, 7.646], [6.777, 6.666, 12.286], [7.062, 10.428, 5.699], [6.583, 3.334, 9.683], [6.581, 5.103, 5.587], [7.075, 1.338, 7.897], [5.059, 8.904, 5.462], [7.426, 7.683, 5.626], [5.088, 8.392, 10.085], [3.06, 8.455, 11.782], [7.737, 1.116, 10.052], [7.577, 4.135, 10.648], [0.003, 4.905, 6.174], [1.467, 10.311, 6.924], [2.9, 5.617, 5.968], [6.392, 8.9, 7.767], [5.436, 4.038, 6.052], [7.301, 0.441, 12.714], [5.276, 9.687, 12.364], [10.142, 1.705, 10.699], [0.161, 3.307, 6.021], [8.515, 2.015, 5.848], [8.232, 7.221, 16.294], [2.199, 1.629, 17.172], [1.057, 8.665, 10.212], [2.713, 2.724, 9.714], [9.471, 4.141, 15.643], [6.275, 1.702, 9.331], [7.073, 1.446, 6.278], [10.377, 5.223, 7.773], [4.625, 1.343, 8.476], [3.629, 8.592, 6.132], [8.768, 4.924, 9.868], [6.535, 8.962, 6.128], [9.963, 1.967, 6.551], [4.356, 5.309, 8.392], [8.242, 3.216, 11.82], [9.2, 5.596, 5.453], [2.931, 4.074, 10.508], [2.862, 0.197, 10.402], [4.641, 8.374, 11.627], [9.57, 10.031, 9.217], [1.372, 5.433, 5.5], [4.016, 4.548, 5.381], [2.956, 5.472, 7.594], [5.168, 4.098, 7.668], [2.117, 0.875, 7.998], [1.148, 10.058, 12.411], [3.246, 7.139, 5.56], [9.157, 5.873, 8.626], [9.163, 8.914, 13.823], [3.946, 7.847, 23.095], [5.193, 7.076, 12.437], [0.449, 10.661, 23.05], [5.513, 0.406, 18.941], [0.418, 4.222, 19.437], [0.448, 4.041, 21.56], [3.949, 9.293, 21.573], [6.427, 9.169, 14.738], [5.7, 5.456, 21.078], [2.071, 5.537, 18.98], [2.145, 9.58, 17.369], [2.535, 7.193, 18.022], [3.948, 4.04, 21.562], [9.169, 1.964, 17.603], [5.071, 1.517, 13.608], [5.7, 10.706, 21.088], [0.447, 5.406, 23.035], [7.446, 10.66, 23.05], [7.45, 5.408, 23.035], [2.198, 5.455, 21.079], [7.522, 4.257, 19.422], [3.862, 1.728, 19.14], [2.232, 10.888, 19.002], [7.446, 2.603, 23.091], [0.645, 10.188, 15.337], [7.446, 7.847, 23.094], [7.283, 1.021, 15.742], [5.697, 6.703, 22.665], [0.535, 2.911, 17.625], [3.946, 2.601, 23.093], [0.448, 9.294, 21.575], [9.141, 0.434, 18.951], [3.534, 2.95, 13.946], [2.199, 2.926, 21.278], [9.198, 8.18, 21.284], [7.448, 9.294, 21.574], [9.197, 10.706, 21.094], [5.862, 5.464, 18.94], [5.697, 8.18, 21.282], [2.197, 10.707, 21.091], [9.197, 6.701, 22.665], [9.196, 1.459, 22.674], [2.198, 6.702, 22.665], [7.415, 8.058, 11.687], [9.176, 5.436, 18.998], [0.448, 2.603, 23.09], [0.523, 8.332, 17.669], [5.697, 1.455, 22.672], [5.406, 7.093, 17.771], [3.892, 8.323, 16.99], [2.288, 4.728, 14.289], [7.93, 3.713, 15.672], [9.723, 4.67, 17.227], [0.188, 3.632, 12.541], [7.254, 1.428, 18.946], [9.197, 2.928, 21.28], [3.952, 10.659, 23.047], [5.706, 3.966, 17.632], [3.949, 5.406, 23.036], [3.937, 9.56, 19.377], [0.51, 1.477, 19.138], [0.541, 9.496, 19.443], [7.299, 8.284, 17.743], [9.199, 5.455, 21.078], [5.696, 2.927, 21.279], [7.446, 4.042, 21.561], [2.198, 8.181, 21.283], [3.965, 4.698, 19.391], [7.222, 2.494, 17.089], [2.198, 1.457, 22.673], [0.201, 6.764, 18.862], [0.448, 7.847, 23.094], [4.068, 3.282, 15.779], [9.063, 7.075, 14.768], [6.795, 5.305, 11.474], [3.285, 7.335, 15.395], [9.671, 1.398, 13.282], [0.435, 7.38, 15.836], [-0.067, 10.338, 13.67], [5.759, 10.678, 15.48], [4.014, 3.074, 17.558], [1.4, 4.932, 12.504], [1.798, 6.466, 14.832], [9.188, 9.347, 17.622], [2.247, 0.453, 15.705], [5.751, 9.578, 17.251], [0.134, 3.028, 15.65], [3.17, 3.792, 12.118], [2.286, 1.548, 14.262], [7.343, 9.475, 19.432], [9.792, 5.376, 14.649], [2.27, 4.144, 17.582], [7.386, 9.204, 13.139], [3.855, 10.061, 15.61], [7.627, 6.735, 18.956], [1.178, 6.694, 13.174]]}, "run_times": ["melt and quench of 2 cells with the learned potential PET-MAD, 64 runs (168 atoms): 2,288 to 5,323 s each on 4 vCPUs (AMD EPYC, Intel Xeon).", "r²SCAN relaxation, 128 runs (168 atoms): 71 to 881 s each on 16 vCPUs (AMD EPYC, Intel Xeon).", "HSE06 single point, 4 runs (168 atoms): 429 to 846 s each on 16 vCPUs (AMD EPYC, Intel Xeon)."]}